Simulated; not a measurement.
{"material": "amorphous SiO₂/largely crystalline HfO₂ with an oxide layer of Tm", "family": "dipole layers between amorphous silica and largely crystalline hafnia", "design": {"dopant": "Tm", "codopant": null, "share": 50}, "added_cations_1e14_per_cm2": {"Tm": 7.26}, "method": "Learned potentials made this structure. NEP89 quenched the two films, and PET-MAD relaxed them, and then, with every mass set to 25 u, melted the middle of the stack at 5000 K, held it at 3200 K for 4.5 ps, cooled it to 1400 K in 9 ps and then to 100 K, and relaxed it. r²SCAN in our DFT code at 500 eV (PAW, Γ point, dipole correction) then relaxed it for up to 12 steps, towards 0.12 eV/Å. Atoms tagged 0 stayed where the potentials put them, and those tagged 2 moved as one body. The undoped stacks' and crystalline oxides' values were calculated beforehand in our DFT code, with the same PAW files. A threshold shift is the vacuum step of a blank, which is the same stack with a layer of HfO₂, less this stack's. The learned potential is poor for open 4f shells, so it melted Lu in place of Tm, and only the DFT relaxation tells the two apart. There Tm is trivalent, with its 4f electrons held in the core, so their levels are left out of the gap.", "check_against_measurements": "This method missed its check: for six elements, differences between mean shifts were 0.32 V off, where 0.25 was allowed and predicting no change gives 0.44. That supports a large change's direction, and not its size. The other quantities are unchecked. No measured shift was compared for Tm.", "limits": "There is no silicon channel, gate metal or fixed charge, and the layer was put at the interface by hand. The potentials have no explicit long-range electrostatics. PET-MAD's energies favour large dipoles more than r²SCAN's do, so it probably exaggerates differences between layers. The slab's free faces can set its gap. The melt's height is fixed by an assumed volume for each oxide, which the added thickness mostly repeats.", "note": "This is one small glass. Its step scatters from glass to glass by 0.6 to 1.2 V, depending on the layer, so only the mean of many is a prediction. A state's shares are as our DFT code divides it among the atoms, and another division would give other shares.", "caution": "Some of these results are doubtful; see the notes after them.", "zero_of_the_shifts": "The blank only adds HfO₂ to HfO₂, which should shift nothing, yet its vacuum step lies 0.26 ± 0.05 V from that of the stack with no layer, for an unknown cause. So the zero of these shifts is unsure by about that much, and those from the blank were mostly more negative than the measured ones.", "threshold_shift_of_all_cells_V": {"mean": -0.266, "standard_error": 0.083, "cells": 126, "mean_from_the_stack_with_no_layer": -0.01}, "r2SCAN": {"vacuum_step_hafnia_less_silica_eV": -2.118, "slab_gap_eV": 4.039, "highest_filled_state_shares": {"O": 0.93, "Si": 0.02, "Hf": 0.01, "Tm": 0.04}, "lowest_empty_state_shares": {"O": 0.41, "Si": 0.0, "Hf": 0.58, "Tm": 0.01}, "threshold_shift_V": 0.422, "largest_force_left_eV_per_angstrom": 0.765, "dopants": {"Tm": {"effective_coordination_number": 5.11, "oxygen_bond_angstrom": 2.182, "share_of_its_oxygens_on_Si": 0.29, "share_of_its_oxygens_on_Hf": 0.71}}, "Si_O_Si_bridges": 43, "oxygens_on_one_Si": 10, "O_O_bonds": 0}, "structure_from_the_learned_potentials": {"cell_angstrom": [10.5, 10.5, 29.0], "elements": "O O O O O Si Si O O O O O O O Si O O Si O O O Si Si Si Si O O Si O O O Si O Si O O O O O O O Si O O O Si O Si O O Si Si O O Si O Si O O Si Si O O O Si O Si O O Si O Si O O O O Hf Hf O Hf Hf O O O O O O O O Hf O O Hf Hf O Hf O Hf Hf O O O Hf O Hf Hf O Hf O Hf O O O O Hf O Hf Hf O Hf O Hf O Hf O O O O O O O O O O O O O O O Hf Hf Hf O O O O O O O Tm Tm O O Tm O Tm Tm O O Tm Tm Tm O O", "tags": "00010000110000011110000101110100111110010010011010111110110100111001111021121221221111122221212221111121122211212212122211121112221211222121211211111111111111111111", "positions_angstrom": [[8.595, 2.858, 5.212], [7.49, 2.323, 7.523], [4.572, 2.184, 7.807], [3.888, 6.606, 12.013], [8.938, 7.068, 8.464], [7.246, 3.088, 6.114], [4.482, 1.883, 6.218], [7.182, 4.684, 6.396], [7.642, 3.696, 12.041], [4.685, 0.204, 9.545], [0.291, 10.341, 7.877], [3.583, 8.041, 5.76], [9.866, 8.601, 6.171], [5.073, 6.066, 6.325], [10.054, 2.414, 5.815], [10.178, 4.396, 11.654], [2.493, 4.465, 12.29], [4.8, 1.822, 9.389], [3.567, 2.468, 10.229], [5.875, 2.416, 5.534], [7.478, 7.368, 6.362], [3.532, 6.531, 6.364], [8.811, 2.454, 8.445], [3.588, 8.184, 12.0], [6.568, 6.095, 6.899], [9.119, 3.752, 9.394], [2.105, 0.376, 9.928], [1.422, 1.565, 13.711], [2.935, 6.519, 7.885], [3.465, 5.095, 9.896], [10.207, 0.818, 5.477], [3.209, 9.513, 6.348], [5.17, 4.419, 11.733], [8.507, 7.248, 13.861], [0.942, 2.719, 10.096], [2.562, 2.652, 19.96], [8.921, 1.15, 9.349], [2.65, 5.409, 5.551], [6.499, 6.269, 8.52], [6.093, 2.454, 10.173], [4.184, 0.282, 5.973], [2.167, 3.931, 6.092], [0.873, 5.359, 9.531], [8.343, 9.506, 7.989], [10.048, 2.59, 7.425], [7.657, 6.848, 9.532], [5.757, 2.13, 12.874], [9.527, 10.202, 8.887], [8.21, 5.896, 10.713], [0.786, 3.398, 5.388], [3.727, 5.101, 11.496], [2.156, 1.819, 10.654], [9.856, 9.53, 10.299], [3.192, 8.587, 10.46], [0.068, 4.063, 10.092], [2.064, 4.099, 7.726], [3.283, 9.843, 9.47], [2.085, 1.71, 12.25], [1.741, 9.798, 5.753], [8.65, 4.942, 11.919], [8.673, 8.107, 7.195], [3.147, 9.31, 7.95], [0.886, 6.965, 15.625], [5.03, 8.879, 12.225], [6.579, 8.659, 11.853], [3.262, 2.797, 5.687], [2.335, 5.307, 8.797], [6.901, 8.021, 10.361], [7.27, 10.081, 11.953], [6.136, 3.138, 11.681], [7.196, 7.612, 12.982], [0.245, 10.005, 6.287], [3.856, 2.7, 23.721], [5.477, 4.169, 18.038], [10.264, 9.783, 20.053], [1.415, 2.699, 23.782], [8.955, 1.017, 19.595], [2.564, 4.448, 23.356], [9.064, 7.948, 21.767], [9.044, 8.12, 19.695], [10.476, 6.198, 22.257], [9.105, 9.703, 23.717], [5.008, 9.733, 20.172], [2.857, 4.186, 17.896], [7.803, 2.731, 19.185], [4.94, 8.199, 18.138], [7.392, 7.858, 18.477], [9.104, 2.703, 23.72], [6.663, 2.7, 23.774], [2.563, 0.948, 23.355], [6.344, 0.951, 21.956], [4.887, 6.118, 19.889], [7.81, 4.45, 23.348], [6.028, 6.3, 18.091], [1.415, 9.697, 23.78], [10.478, 2.7, 22.251], [9.067, 0.957, 21.764], [2.794, 7.011, 16.427], [3.622, 0.92, 19.623], [5.072, 0.712, 18.063], [2.508, 0.908, 14.735], [10.226, 2.736, 20.126], [2.564, 7.947, 23.357], [2.509, 9.682, 19.626], [9.072, 4.441, 19.5], [5.226, 6.201, 22.247], [6.34, 4.451, 21.957], [7.811, 7.949, 23.349], [7.862, 5.43, 18.204], [6.42, 2.316, 17.713], [3.816, 0.951, 21.77], [7.698, 0.507, 17.784], [6.664, 6.201, 23.773], [3.857, 9.703, 23.727], [6.386, 9.631, 18.632], [3.815, 7.954, 21.77], [3.623, 8.05, 19.635], [7.813, 0.951, 23.347], [1.092, 0.949, 21.966], [10.479, 9.698, 22.25], [9.839, 6.24, 20.157], [3.964, 4.13, 19.583], [10.263, 1.181, 18.054], [5.226, 2.7, 22.248], [10.312, 4.457, 17.935], [4.792, 6.204, 16.509], [5.084, 2.542, 20.059], [1.09, 4.451, 21.97], [1.417, 6.198, 23.788], [3.86, 6.201, 23.724], [2.507, 1.055, 17.796], [6.665, 9.701, 23.775], [2.715, 5.312, 15.158], [10.16, 8.021, 18.091], [9.061, 4.456, 21.765], [3.813, 4.454, 21.767], [9.105, 6.2, 23.728], [7.749, 9.834, 20.058], [1.092, 7.945, 21.968], [6.387, 1.267, 14.521], [5.226, 9.701, 22.251], [3.737, 0.39, 16.167], [7.407, 2.431, 16.012], [6.342, 7.951, 21.958], [8.157, 0.508, 14.313], [8.342, 7.039, 15.437], [0.002, 9.918, 16.132], [9.006, 5.734, 13.31], [9.684, 8.32, 13.435], [0.945, 9.773, 17.999], [1.001, 9.022, 14.521], [2.705, 9.03, 16.266], [5.369, 10.256, 15.27], [1.184, 4.899, 13.754], [0.818, 2.921, 14.384], [1.171, 2.828, 18.369], [9.282, 10.086, 12.232], [4.85, 2.231, 15.97], [2.501, 8.532, 13.11], [9.229, 1.014, 16.01], [9.695, 6.398, 16.89], [4.093, 4.184, 16.192], [0.27, 0.439, 13.552], [2.441, 7.064, 18.376]]}, "structure_after_r2SCAN": {"cell_angstrom": [10.5, 10.5, 29.0], "elements": "O O O O O Si Si O O O O O O O Si O O Si O O O Si Si Si Si O O Si O O O Si O Si O O O O O O O Si O O O Si O Si O O Si Si O O Si O Si O O Si Si O O O Si O Si O O Si O Si O O O O Hf Hf O Hf Hf O O O O O O O O Hf O O Hf Hf O Hf O Hf Hf O O O Hf O Hf Hf O Hf O Hf O O O O Hf O Hf Hf O Hf O Hf O Hf O O O O O O O O O O O O O O O Hf Hf Hf O O O O O O O Tm Tm O O Tm O Tm Tm O O Tm Tm Tm O O", "tags": "00010000110000011110000101110100111110010010011010111110110100111001111021121221221111122221212221111121122211212212122211121112221211222121211211111111111111111111", "positions_angstrom": [[8.595, 2.858, 5.212], [7.49, 2.323, 7.523], [4.572, 2.184, 7.807], [4.332, 6.509, 11.683], [8.938, 7.068, 8.464], [7.246, 3.088, 6.114], [4.482, 1.883, 6.218], [7.182, 4.684, 6.396], [7.653, 3.514, 11.884], [4.665, 0.137, 9.548], [0.291, 10.341, 7.877], [3.583, 8.041, 5.76], [9.866, 8.601, 6.171], [5.073, 6.066, 6.325], [10.054, 2.414, 5.815], [10.158, 4.333, 11.655], [2.479, 4.647, 12.102], [4.79, 1.746, 9.348], [3.576, 2.412, 10.186], [5.875, 2.416, 5.534], [7.478, 7.368, 6.362], [3.532, 6.531, 6.364], [8.811, 2.454, 8.445], [3.696, 7.965, 11.821], [6.568, 6.095, 6.899], [9.14, 3.763, 9.376], [2.096, 0.316, 9.996], [1.68, 1.1, 13.57], [2.935, 6.519, 7.885], [3.55, 4.981, 9.772], [10.207, 0.818, 5.477], [3.209, 9.513, 6.348], [5.114, 4.149, 11.79], [8.291, 6.986, 13.866], [0.947, 2.694, 10.064], [3.053, 2.238, 19.491], [8.945, 1.152, 9.366], [2.65, 5.409, 5.551], [6.499, 6.269, 8.52], [6.115, 2.32, 10.102], [4.184, 0.282, 5.973], [2.167, 3.931, 6.092], [0.899, 5.364, 9.572], [8.343, 9.506, 7.989], [10.048, 2.59, 7.425], [7.667, 6.836, 9.532], [5.855, 1.903, 12.792], [9.527, 10.202, 8.887], [8.176, 5.835, 10.699], [0.786, 3.398, 5.388], [3.831, 5.026, 11.359], [2.166, 1.802, 10.619], [9.862, 9.412, 10.218], [3.151, 8.474, 10.375], [0.089, 4.048, 10.082], [2.064, 4.099, 7.726], [3.259, 9.791, 9.471], [2.116, 1.858, 12.226], [1.741, 9.798, 5.753], [8.589, 4.806, 11.849], [8.673, 8.107, 7.195], [3.147, 9.31, 7.95], [1.028, 6.287, 15.097], [4.98, 8.894, 12.109], [6.534, 8.549, 11.917], [3.262, 2.797, 5.687], [2.335, 5.307, 8.797], [7.01, 8.044, 10.424], [7.246, 9.943, 12.254], [6.153, 2.945, 11.612], [6.978, 7.425, 13.032], [0.245, 10.005, 6.287], [4.319, 2.255, 23.224], [5.942, 3.795, 17.482], [10.734, 9.331, 19.568], [1.877, 2.254, 23.284], [9.364, 0.604, 19.136], [3.027, 4.004, 22.859], [9.527, 7.503, 21.27], [9.52, 7.689, 19.214], [10.938, 5.753, 21.76], [9.568, 9.259, 23.22], [5.476, 9.26, 19.699], [3.371, 3.691, 17.361], [8.235, 2.316, 18.789], [5.39, 7.783, 17.606], [7.826, 7.388, 18.114], [9.567, 2.258, 23.223], [7.126, 2.256, 23.277], [3.026, 0.503, 22.858], [6.806, 0.506, 21.459], [5.376, 5.696, 19.351], [8.273, 4.005, 22.851], [6.494, 5.922, 17.454], [1.877, 9.252, 23.283], [10.94, 2.255, 21.754], [9.529, 0.512, 21.266], [3.088, 6.452, 15.994], [4.047, 0.46, 19.151], [5.452, 0.199, 17.627], [2.959, 0.527, 14.374], [10.701, 2.328, 19.661], [3.026, 7.502, 22.86], [2.982, 9.198, 19.104], [9.504, 3.976, 19.044], [5.688, 5.756, 21.75], [6.802, 4.006, 21.46], [8.273, 7.505, 22.852], [8.272, 4.967, 17.799], [6.791, 1.858, 17.328], [4.279, 0.506, 21.272], [8.088, 0.149, 17.407], [7.126, 5.756, 23.276], [4.319, 9.258, 23.23], [6.852, 9.182, 18.172], [4.278, 7.51, 21.273], [4.104, 7.572, 19.124], [8.276, 0.506, 22.85], [1.555, 0.505, 21.468], [10.942, 9.253, 21.753], [10.319, 5.797, 19.646], [4.463, 3.718, 19.044], [10.698, 0.798, 17.664], [5.689, 2.255, 21.751], [10.681, 3.966, 17.409], [5.077, 5.816, 15.975], [5.566, 2.1, 19.499], [1.553, 4.006, 21.473], [1.879, 5.753, 23.291], [4.322, 5.756, 23.227], [2.914, 0.602, 17.347], [7.127, 9.256, 23.278], [2.987, 4.713, 14.848], [10.566, 7.587, 17.536], [9.524, 4.012, 21.268], [4.275, 4.01, 21.27], [9.568, 5.755, 23.232], [8.22, 9.388, 19.603], [1.554, 7.5, 21.471], [6.786, 0.767, 14.094], [5.688, 9.257, 21.754], [4.161, -0.146, 15.769], [7.761, 2.1, 15.656], [6.804, 7.507, 21.461], [8.744, 0.596, 13.82], [8.127, 6.676, 15.45], [0.357, 9.765, 15.685], [8.737, 5.49, 13.3], [9.503, 8.023, 13.456], [1.338, 9.386, 17.531], [1.061, 8.437, 14.253], [2.917, 8.495, 15.882], [5.878, 9.737, 14.997], [1.289, 4.446, 13.689], [0.922, 2.268, 14.475], [1.658, 2.416, 17.904], [9.395, 9.843, 12.189], [5.253, 1.68, 15.612], [2.62, 7.966, 12.964], [9.775, 1.058, 15.606], [9.889, 5.908, 16.507], [4.631, 3.717, 15.609], [0.761, -0.13, 13.102], [2.9, 6.498, 17.958]]}, "notes_on_the_results": {"known_limit": "Where our DFT code holds a lanthanide's 4f shell in the core, it uses pslibrary's PAW files with an added f projector. That projector was set by agreement with VASP, so a repeat in VASP isn't wholly independent. "}, "run_times": ["melt and quench of 2 cells with the learned potential PET-MAD, 64 runs (164 atoms): 2,026 to 4,630 s each on 4 vCPUs (AMD EPYC, Intel Xeon).", "r²SCAN relaxation in our DFT code, 127 runs (164 atoms): 117 to 1,345 s each on 16 vCPUs (AMD EPYC, Intel Xeon).", "HSE06 single point in our DFT code, 4 runs (164 atoms): 503 to 930 s each on 16 vCPUs (AMD EPYC, Intel Xeon)."]}